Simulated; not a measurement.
{"formula": "MoRu7", "space_group": "P-6m2", "property": "surface energy and work function", "of": {"face": "(1 0 -1 0)", "terminations": ["2 Ru, with MoRu at 0.81 Å beneath it as cut", "2 Ru, with 2 Ru at 0.76 Å and MoRu at 2.32 Å beneath it as cut"]}, "method": {"name": "r²SCAN on a slab", "program": "dft", "known_error": "In our r²SCAN tests, work functions were 0.2 eV too low on average and up to 0.7 (37 faces of 16 crystals), and five elements' mean surface energies within 21% of measurement; compounds' are untested."}, "notes": ["The surface stress is rough: in our test on one face of a metal, it went from 0.8 to 1.9 N/m with the mesh and the thickness.", "The cut breaks 42.9 Ru–Ru (2.66 to 2.77 Å) and 8.6 Mo–Ru (2.72 Å) bonds per nm², for the two new faces together.", "The slab's two sides differ, so its energy and stress are their means, and any pair of numbers is in the order of the terminations.", "The slab is bare and stoichiometric. A learned potential (PET-OMat) chose its cut and starting positions, from which r²SCAN relaxed it, with its middle held. A reconstruction may have been missed, and no other thickness was tried."], "structure": {"cell": {"a": 5.436, "c": 4.293}, "sites": [["Mo", "1a", 0, 0, 0], ["Ru", "1d", "1/3", "2/3", 0.5], ["Ru", "3j", 0.497, 0.503, 0], ["Ru", "3k", 0.8311, 0.1689, 0.5]], "relaxed_in": "r²SCAN", "starting_structure": "an ordered model of a disordered alloy, made by putting other elements into a structure from the Materials Project or the Crystallography Open Database and relaxing it with the learned potential PET-OMat", "slab": {"atoms": 24, "thickness_A": 14.1, "surface_cell": {"a": 4.29, "b": 5.44, "gamma": 90.0}}}, "values": {"mean_surface_energy_J_per_m2": 2.99, "work_function_eV": [4.7, 4.7], "mean_tensile_surface_stress_averaged_over_directions_N_per_m": 3.5, "outer_atoms_move_out_from_slab_middle_A": [{"Ru": -0.07}, {"Ru": -0.1}]}, "ground_state": {"method": "r²SCAN", "program": "dft", "energy_above_hull_meV_per_atom": 0, "magnetic_order": "none"}, "run_times": {"this_property": ["The learned potential PET-OMat, first guess at the structure, which DFT may not use (8 atoms): 7 s on 4 vCPUs (AMD EPYC).", "The learned potential PET-OMat, screening and relaxations of candidate slabs, 3 runs (at most 112 atoms): from 37 s (1 face) to 1.8 min (12 faces) on 16 vCPUs (AMD EPYC), summing to 3.1 min.", "r²SCAN relaxation in a fixed cell, 4 runs (cell with vacuum): from 19 s (24 atoms, 49 k-points, 6 steps) to 66 s (32 atoms, 49 k-points, 6 steps) on 16 vCPUs (AMD EPYC), summing to 2.9 min.", "r²SCAN single point, 4 runs (cell with vacuum): from 21 s (24 atoms, 100 k-points) to 64 s (32 atoms, 100 k-points) on 16 vCPUs (AMD EPYC), summing to 2.9 min.", "r²SCAN single point, 3 runs (8 atoms): from 24 s (1,600 k-points) to 91 s (2,100 k-points) on 4 vCPUs (AMD EPYC), summing to 3.3 min.", "Together these used 2.6 vCPU-hours.", "These runs were for 4 cuts of its faces together."]}}